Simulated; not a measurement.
{"formula": "Zr2Ni3Si", "space_group": "P6_3/mmc", "property": "optical response and colour of a metal", "method": {"name": "r²SCAN", "program": "dft", "known_error": "In our tests on 21 metals, its reflectance near 633 nm missed the measured one by 4 percentage points in the median, but by 19 to 28 in copper, TiN and AuAl₂, and in an earlier test by 38 in VN."}, "notes": ["The spectrum is that of independent particles, without local fields or spin–orbit coupling. The free electrons' damping isn't calculated, but taken as 0.1 eV. The transitions between bands are smeared by 0.1 eV, and their lifetimes, which would smooth peaks and dips, are left out.", "A reflectance is a flat surface's at normal incidence, and the colour is that of its mirror reflection in daylight. They and ε are means over polarisations. The film is free-standing and has that mean ε, and the sunlight is AM1.5G. The sphere is far smaller than the wavelength, and a value for a range is a mean over photon energy.", "The lowest plasmon is taken as the first energy at which ε₁ rises through zero with an ε₂ under 2, or under 5 if that zero is sharp. The strongest peak of energy loss can lie far higher. Over 8 eV ε₁ often grazes zero, so the plasmon can be many eV wide, and another zero could have counted. Its energy hasn't been tested against measurement."], "structure": {"cell": {"a": 5.001, "c": 7.748}, "sites": [["Zr", "4f", "1/3", "2/3", 0.0534], ["Ni", "6h", 0.8328, 0.6656, 0.25], ["Si", "2a", 0, 0, 0]], "relaxed_in": "r²SCAN", "starting_structure": "a calculated one from the Materials Project"}, "values": {"unscreened_plasma_energy_of_free_electrons_eV": 2.65, "least_unscreened_plasma_energy_over_polarisations_eV": 2.57, "polarisation_of_plasmon_and_onset": "none, as they are those of the mean ε", "lowest_plasmon_eV": 17.5, "interband_onset_eV": null, "reflectance_percent": {"450 nm": 55, "550 nm": 59, "633 nm": 58, "650 nm": 58}, "permittivity_at_633_nm": {"ε1": 0.23, "ε2": 28}, "interband_ε2": {"0.5 eV": 85, "0.75 eV": 62, "1 eV": 50, "1.25 eV": 29, "1.5 eV": 31, "2 eV": 27, "3 eV": 17, "5 eV": 9.6}, "colour_CIELAB": {"L*": 81, "a*": -1, "b*": 3, "C*": 3}, "sunlight_absorbed_by_an_opaque_piece_percent": 40, "daylight_through_a_10_nm_film_percent": 19, "width_of_hyperbolic_range_eV": 0.0, "absorption_of_a_small_sphere_in_water_um2_per_um3": {"400 to 700 nm": 13, "700 to 1350 nm": 4.5}, "mean_interband_ε2_from_800_to_2500_nm": 48}, "ground_state": {"method": "r²SCAN", "program": "dft", "energy_above_hull_meV_per_atom": 52, "magnetic_order": "none"}, "notes_on_the_results": {"notes": ["The free electrons' plasma energy is 2.65 eV (2.7 across c and 2.6 along c). The mean ε₁ first rises through zero at 0.29 eV, but with an ε₂ of 143 that is too damped to count as a plasmon. The lowest zero that is sharp, or has little loss, is the plasmon at 17.50 eV.", "The mean ε₂ of the transitions between bands is already over 1 at 0.3 eV, the lowest energy that is looked at, so no onset is given. A clear window, in which it stays under 1 just above the plasmon, is looked for only where the plasmon lies under 5 eV.", "At 633 nm, by axis, ε is −2.3 + 31i across c and 5.2 + 21i along c. Depending on the polarisation, it reflects 62% across c and 51% along c, a contrast of 11 points.", "The absorption of a small sphere of it in water has no strong, clear peak between 0.5 and 5 eV, but rises to 53 μm² per μm³ by 5 eV. The sphere's plasmon needs ε₁ near −3.5 and a small ε₂.", "From 1.82 eV to 2.89 eV, ε₁ is negative for one polarisation and positive for another, and that is the widest of several such stretches. But to count as hyperbolic it has to be larger in size than ε₂ in both, and no such range is 0.05 eV wide. Within that stretch it comes nearest at 2.36 eV, where ε is −8.4 + 19i across c and 8.9 + 20i along c."]}, "run_times": {"this_property": ["r²SCAN single point with independent-particle optics (12 atoms, 486 k-points, 187 bands, k·p interpolation between the k-points): 2.2 min on 4 vCPUs (AMD EPYC)."]}}